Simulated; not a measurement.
{"material": "amorphous Hf₀.₉P₀.₁O₂.₀₅ on GaN", "family": "amorphous insulators on GaN and silicon carbide", "design": {"channel": "GaN", "host": "Hf", "guest": "P", "share": 0.1, "nitrogen": 0}, "what": "one periodic stack of amorphous Hf₀.₉P₀.₁O₂.₀₅ and GaN(0001), with two interfaces", "formula": "Ga120Hf32H18N120O83P4", "method": "Quenched from the melt with the learned potential PET-MAD, and partly relaxed in r²SCAN with the channel's inner planes held. The barriers use this stack's line-up, HSE06 edges for the channel, and dielectric-dependent PBE0 edges for the vibrating glass. The channel is two mirrored halves, whose backs are capped with hydrogen and face each other across a gap.", "check_against_measurements": {"summary": "Barriers for holes were compared with 18 photoemission values from three groups, mostly of simple oxides on GaN. A change of insulator within one group's values was 0.63 eV off, against 1.03 eV for predicting no change, but among the metal oxides alone it was hardly better than predicting no change. Barriers for electrons failed the same check (1.6 eV off, no better than no change), and oxynitrides, the interface's own dipole and the other properties are unchecked.", "properties": {"barrier for holes": {"bar": "missed, with an error in a change of 0.63 eV, where 0.5 was allowed and predicting no change gives 1.03", "least_change_taken_as_resolved": "0.65 eV"}}, "failed": {"barrier for electrons": "an error in a change of 1.63 eV, against a bar of 0.50 and 1.60 for predicting no change"}}, "known_limit": "Against 12 measured cases on GaN and SiC, ten of this method's conduction edges were within about 0.8 eV, as often high as low. MgO's was about 3 eV too low, and that of an oxide of Al and Ti 1.5 eV too high. So a change in the barrier for electrons between insulators was no better than predicting none.", "caveats": ["By our own rule, a cell is partly crystallised if its cations' strongest Bragg peak is over half a perfect crystal's. Glassy ones have 0.15 to 0.4 of it, and some lie between.", "The hybrid's gaps of these glasses can miss those of real films by about 2 eV either way. Silica's is 9.9 eV against a measured 8.9 (Afanas'ev and Stesmans, 2000), and MgO's barriers on GaN are 2.3 eV for holes and 0.1 for electrons, against a measured 1.2 and 2.8 (Supardan and colleagues, 2019)."], "against_photoemission": "This very pair wasn't compared. In the check's HfO₂ on GaN, the barrier for holes is 0.31 eV above the median of 2 series of measurements (whose values span 1.3 eV). This design may miss by another amount.", "quench_ps": 13.8, "partly_crystallised": false, "strongest_bragg_peak_of_the_cations": 0.263, "barriers_ev": {"electrons": 2.078, "holes": 1.163}, "r2scan_gap_at_one_k_point_ev": 2.016, "largest_force_left_ev_angstrom": 0.246, "structure_from_learned_potential": {"lattice_angstrom": [[9.567, 5.524, 0.0], [-9.567, 5.524, 0.0], [0.0, 0.0, 46.767]], "sites_fractional": [["Ga", 0.9977, 0.5021, 0.5981], ["Ga", 0.1605, 0.8341, 0.5989], ["Ga", 0.0024, 0.007, 0.6024], ["Ga", 0.1643, 0.3335, 0.6002], ["Ga", 0.3305, 0.6719, 0.5989], ["Ga", 0.328, 0.1667, 0.6007], ["Ga", 0.4993, 0.5016, 0.5937], ["Ga", 0.6581, 0.8322, 0.6007], ["Ga", 0.4928, 0.9972, 0.6017], ["Ga", 0.6708, 0.3376, 0.6016], ["Ga", 0.8328, 0.6696, 0.6012], ["Ga", 0.8296, 0.1651, 0.5935], ["N", 0.1631, 0.6682, 0.5851], ["N", 0.3318, 0.0026, 0.5862], ["N", 0.1668, 0.1716, 0.5855], ["N", 0.3316, 0.5026, 0.5863], ["N", 0.4956, 0.8362, 0.5853], ["N", 0.5004, 0.3336, 0.5875], ["N", 0.6656, 0.6694, 0.5863], ["N", 0.8293, 0.9972, 0.587], ["N", 0.6611, 0.1647, 0.5872], ["N", 0.8325, 0.5029, 0.5853], ["N", 0.9945, 0.8384, 0.5865], ["N", 0.9976, 0.3329, 0.5859], ["Ga", 0.1664, 0.6676, 0.5439], ["Ga", 0.3333, 0.0001, 0.5447], ["Ga", 0.1666, 0.1667, 0.5445], ["Ga", 0.3319, 0.5004, 0.5438], ["Ga", 0.4996, 0.8343, 0.5443], ["Ga", 0.4998, 0.3315, 0.5444], ["Ga", 0.6686, 0.6685, 0.5441], ["Ga", 0.8335, 0.9979, 0.5444], ["Ga", 0.6639, 0.1659, 0.5443], ["Ga", 0.8331, 0.5008, 0.5444], ["Ga", 0.9992, 0.8342, 0.5449], ["Ga", 0.0011, 0.3344, 0.5436], ["N", 0.0, 0.5, 0.5307], ["N", 0.1667, 0.8333, 0.5307], ["N", 0.0, 0.0, 0.5307], ["N", 0.1667, 0.3333, 0.5307], ["N", 0.3333, 0.6667, 0.5307], ["N", 0.3333, 0.1667, 0.5307], ["N", 0.5, 0.5, 0.5307], ["N", 0.6667, 0.8333, 0.5307], ["N", 0.5, 0.0, 0.5307], ["N", 0.6667, 0.3333, 0.5307], ["N", 0.8333, 0.6667, 0.5307], ["N", 0.8333, 0.1667, 0.5307], ["Ga", 0.0, 0.5, 0.4889], ["Ga", 0.1667, 0.8333, 0.4889], ["Ga", 0.0, 0.0, 0.4889], ["Ga", 0.1667, 0.3333, 0.4889], ["Ga", 0.3333, 0.6667, 0.4889], ["Ga", 0.3333, 0.1667, 0.4889], ["Ga", 0.5, 0.5, 0.4889], ["Ga", 0.6667, 0.8333, 0.4889], ["Ga", 0.5, 0.0, 0.4889], ["Ga", 0.6667, 0.3333, 0.4889], ["Ga", 0.8333, 0.6667, 0.4889], ["Ga", 0.8333, 0.1667, 0.4889], ["N", 0.1667, 0.6667, 0.4752], ["N", 0.3333, 1.0, 0.4752], ["N", 0.1667, 0.1667, 0.4752], ["N", 0.3333, 0.5, 0.4752], ["N", 0.5, 0.8333, 0.4752], ["N", 0.5, 0.3333, 0.4752], ["N", 0.6667, 0.6667, 0.4752], ["N", 0.8333, 1.0, 0.4752], ["N", 0.6667, 0.1667, 0.4752], ["N", 0.8333, 0.5, 0.4752], ["N", 0.0, 0.8333, 0.4752], ["N", 1.0, 0.3333, 0.4752], ["Ga", 0.1667, 0.6667, 0.4333], ["Ga", 0.3333, 1.0, 0.4333], ["Ga", 0.1667, 0.1667, 0.4333], ["Ga", 0.3333, 0.5, 0.4333], ["Ga", 0.5, 0.8333, 0.4333], ["Ga", 0.5, 0.3333, 0.4333], ["Ga", 0.6667, 0.6667, 0.4333], ["Ga", 0.8333, 1.0, 0.4333], ["Ga", 0.6667, 0.1667, 0.4333], ["Ga", 0.8333, 0.5, 0.4333], ["Ga", 0.0, 0.8333, 0.4333], ["Ga", 1.0, 0.3333, 0.4333], ["N", 0.0, 0.5, 0.4197], ["N", 0.1667, 0.8333, 0.4197], ["N", 0.0, 0.0, 0.4197], ["N", 0.1667, 0.3333, 0.4197], ["N", 0.3333, 0.6667, 0.4197], ["N", 0.3333, 0.1667, 0.4197], ["N", 0.5, 0.5, 0.4197], ["N", 0.6667, 0.8333, 0.4197], ["N", 0.5, 0.0, 0.4197], ["N", 0.6667, 0.3333, 0.4197], ["N", 0.8333, 0.6667, 0.4197], ["N", 0.8333, 0.1667, 0.4197], ["Ga", 0.0, 0.5, 0.3778], ["Ga", 0.1667, 0.8333, 0.3778], ["Ga", 0.0, 0.0, 0.3778], ["Ga", 0.1667, 0.3333, 0.3778], ["Ga", 0.3333, 0.6667, 0.3778], ["Ga", 0.3333, 0.1667, 0.3778], ["Ga", 0.5, 0.5, 0.3778], ["Ga", 0.6667, 0.8333, 0.3778], ["Ga", 0.5, 0.0, 0.3778], ["Ga", 0.6667, 0.3333, 0.3778], ["Ga", 0.8333, 0.6667, 0.3778], ["Ga", 0.8333, 0.1667, 0.3778], ["N", 0.1667, 0.6667, 0.3641], ["N", 0.3333, 1.0, 0.3641], ["N", 0.1667, 0.1667, 0.3641], ["N", 0.3333, 0.5, 0.3641], ["N", 0.5, 0.8333, 0.3641], ["N", 0.5, 0.3333, 0.3641], ["N", 0.6667, 0.6667, 0.3641], ["N", 0.8333, 1.0, 0.3641], ["N", 0.6667, 0.1667, 0.3641], ["N", 0.8333, 0.5, 0.3641], ["N", 0.0, 0.8333, 0.3641], ["N", 1.0, 0.3333, 0.3641], ["H", 0.3333, 1.0, 0.3423], ["H", 0.1667, 0.1667, 0.3423], ["H", 0.3333, 0.5, 0.3423], ["H", 0.5, 0.8333, 0.3423], ["H", 0.6667, 0.6667, 0.3423], ["H", 0.6667, 0.1667, 0.3423], ["H", 0.8333, 0.5, 0.3423], ["H", 0.0, 0.8333, 0.3423], ["H", 1.0, 0.3333, 0.3423], ["Ga", 0.0001, 0.498, 0.9988], ["Ga", 0.1643, 0.8297, 0.0006], ["Ga", 0.0022, 0.9995, 0.9995], ["Ga", 0.1656, 0.3304, 0.0015], ["Ga", 0.3323, 0.6657, 0.0004], ["Ga", 0.3358, 0.164, 0.0007], ["Ga", 0.4958, 0.4948, 0.9981], ["Ga", 0.6688, 0.8285, 0.0013], ["Ga", 0.4996, 0.996, 0.0018], ["Ga", 0.6636, 0.3315, 0.9998], ["Ga", 0.8291, 0.6623, 0.0003], ["Ga", 0.8301, 0.1637, 0.0003], ["N", 0.1645, 0.6628, 0.0136], ["N", 0.332, 0.9948, 0.0138], ["N", 0.1676, 0.1653, 0.0142], ["N", 0.3307, 0.4993, 0.0135], ["N", 0.5, 0.8296, 0.0144], ["N", 0.5002, 0.3327, 0.0143], ["N", 0.6617, 0.6587, 0.014], ["N", 0.8344, 0.9997, 0.0133], ["N", 0.6656, 0.1648, 0.0142], ["N", 0.834, 0.4963, 0.0128], ["N", 0.9982, 0.8305, 0.0142], ["N", 0.9978, 0.3311, 0.0132], ["Ga", 0.1663, 0.666, 0.0554], ["Ga", 0.3329, 0.9993, 0.0556], ["Ga", 0.1667, 0.1661, 0.0556], ["Ga", 0.3338, 0.5003, 0.0553], ["Ga", 0.5, 0.8326, 0.0558], ["Ga", 0.5004, 0.3339, 0.0554], ["Ga", 0.6656, 0.6648, 0.0554], ["Ga", 0.834, 0.0002, 0.0553], ["Ga", 0.6668, 0.1669, 0.0557], ["Ga", 0.8337, 0.4995, 0.0549], ["Ga", 0.9997, 0.8331, 0.0554], ["Ga", 0.9997, 0.3335, 0.0553], ["N", 0.0, 0.5, 0.0692], ["N", 0.1667, 0.8333, 0.0692], ["N", 0.0, 0.0, 0.0692], ["N", 0.1667, 0.3333, 0.0692], ["N", 0.3333, 0.6667, 0.0692], ["N", 0.3333, 0.1667, 0.0692], ["N", 0.5, 0.5, 0.0692], ["N", 0.6667, 0.8333, 0.0692], ["N", 0.5, 0.0, 0.0692], ["N", 0.6667, 0.3333, 0.0692], ["N", 0.8333, 0.6667, 0.0692], ["N", 0.8333, 0.1667, 0.0692], ["Ga", 0.0, 0.5, 0.1111], ["Ga", 0.1667, 0.8333, 0.1111], ["Ga", 0.0, 0.0, 0.1111], ["Ga", 0.1667, 0.3333, 0.1111], ["Ga", 0.3333, 0.6667, 0.1111], ["Ga", 0.3333, 0.1667, 0.1111], ["Ga", 0.5, 0.5, 0.1111], ["Ga", 0.6667, 0.8333, 0.1111], ["Ga", 0.5, 0.0, 0.1111], ["Ga", 0.6667, 0.3333, 0.1111], ["Ga", 0.8333, 0.6667, 0.1111], ["Ga", 0.8333, 0.1667, 0.1111], ["N", 0.1667, 0.6667, 0.1248], ["N", 0.3333, 1.0, 0.1248], ["N", 0.1667, 0.1667, 0.1248], ["N", 0.3333, 0.5, 0.1248], ["N", 0.5, 0.8333, 0.1248], ["N", 0.5, 0.3333, 0.1248], ["N", 0.6667, 0.6667, 0.1248], ["N", 0.8333, 1.0, 0.1248], ["N", 0.6667, 0.1667, 0.1248], ["N", 0.8333, 0.5, 0.1248], ["N", 0.0, 0.8333, 0.1248], ["N", 1.0, 0.3333, 0.1248], ["Ga", 0.1667, 0.6667, 0.1666], ["Ga", 0.3333, 1.0, 0.1666], ["Ga", 0.1667, 0.1667, 0.1666], ["Ga", 0.3333, 0.5, 0.1666], ["Ga", 0.5, 0.8333, 0.1666], ["Ga", 0.5, 0.3333, 0.1666], ["Ga", 0.6667, 0.6667, 0.1666], ["Ga", 0.8333, 1.0, 0.1666], ["Ga", 0.6667, 0.1667, 0.1666], ["Ga", 0.8333, 0.5, 0.1666], ["Ga", 0.0, 0.8333, 0.1666], ["Ga", 1.0, 0.3333, 0.1666], ["N", 0.0, 0.5, 0.1803], ["N", 0.1667, 0.8333, 0.1803], ["N", 0.0, 0.0, 0.1803], ["N", 0.1667, 0.3333, 0.1803], ["N", 0.3333, 0.6667, 0.1803], ["N", 0.3333, 0.1667, 0.1803], ["N", 0.5, 0.5, 0.1803], ["N", 0.6667, 0.8333, 0.1803], ["N", 0.5, 0.0, 0.1803], ["N", 0.6667, 0.3333, 0.1803], ["N", 0.8333, 0.6667, 0.1803], ["N", 0.8333, 0.1667, 0.1803], ["Ga", 0.0, 0.5, 0.2221], ["Ga", 0.1667, 0.8333, 0.2221], ["Ga", 0.0, 0.0, 0.2221], ["Ga", 0.1667, 0.3333, 0.2221], ["Ga", 0.3333, 0.6667, 0.2221], ["Ga", 0.3333, 0.1667, 0.2221], ["Ga", 0.5, 0.5, 0.2221], ["Ga", 0.6667, 0.8333, 0.2221], ["Ga", 0.5, 0.0, 0.2221], ["Ga", 0.6667, 0.3333, 0.2221], ["Ga", 0.8333, 0.6667, 0.2221], ["Ga", 0.8333, 0.1667, 0.2221], ["N", 0.1667, 0.6667, 0.2358], ["N", 0.3333, 1.0, 0.2358], ["N", 0.1667, 0.1667, 0.2358], ["N", 0.3333, 0.5, 0.2358], ["N", 0.5, 0.8333, 0.2358], ["N", 0.5, 0.3333, 0.2358], ["N", 0.6667, 0.6667, 0.2358], ["N", 0.8333, 1.0, 0.2358], ["N", 0.6667, 0.1667, 0.2358], ["N", 0.8333, 0.5, 0.2358], ["N", 0.0, 0.8333, 0.2358], ["N", 1.0, 0.3333, 0.2358], ["H", 0.3333, 1.0, 0.2576], ["H", 0.1667, 0.1667, 0.2576], ["H", 0.3333, 0.5, 0.2576], ["H", 0.5, 0.8333, 0.2576], ["H", 0.6667, 0.6667, 0.2576], ["H", 0.6667, 0.1667, 0.2576], ["H", 0.8333, 0.5, 0.2576], ["H", 0.0, 0.8333, 0.2576], ["H", 1.0, 0.3333, 0.2576], ["O", 0.8509, 0.8896, 0.7329], ["O", 0.7122, 0.9877, 0.758], ["O", 0.7815, 0.207, 0.8021], ["O", 0.8182, 0.2873, 0.9101], ["O", 0.3835, 0.6063, 0.6844], ["O", 0.5798, 0.7423, 0.7954], ["O", 0.43, 0.2677, 0.7521], ["O", 0.6518, 0.3072, 0.961], ["O", 0.2854, 0.9868, 0.8711], ["P", 0.3867, 0.9691, 0.891], ["Hf", 0.0381, 0.0591, 0.8859], ["O", 0.2156, 0.0691, 0.6894], ["O", 0.9048, 0.775, 0.7909], ["O", 0.9375, 0.8645, 0.9025], ["O", 0.0258, 0.9141, 0.8494], ["Hf", 0.3622, 0.5455, 0.8839], ["O", 0.3751, 0.4851, 0.7309], ["Hf", 0.9599, 0.7337, 0.8714], ["Hf", 0.161, 0.1932, 0.6666], ["O", 0.7084, 0.3464, 0.639], ["O", 0.4647, 0.9773, 0.6415], ["O", 0.0522, 0.2849, 0.8203], ["Hf", 0.8297, 0.5641, 0.7792], ["Hf", 0.2097, 0.5142, 0.7623], ["Hf", 0.6534, 0.4386, 0.8388], ["O", 0.1456, 0.3062, 0.9608], ["O", 0.1793, 0.3808, 0.6931], ["O", 0.0266, 0.6917, 0.9105], ["O", 0.6888, 0.6266, 0.7573], ["Hf", 0.3041, 0.2902, 0.9412], ["O", 0.3959, 0.8007, 0.8137], ["Hf", 0.4149, 0.0004, 0.8256], ["O", 0.3887, 0.392, 0.9013], ["O", 0.9966, 0.0954, 0.6982], ["Hf", 0.6845, 0.1592, 0.7668], ["O", 0.7105, 0.3604, 0.8736], ["O", 0.7198, 0.1408, 0.8641], ["O", 0.2074, 0.5269, 0.91], ["Hf", 0.7689, 0.8346, 0.7719], ["O", 0.0431, 0.3822, 0.7431], ["O", 0.8532, 0.4931, 0.8177], ["O", 0.6136, 0.4549, 0.7979], ["Hf", 0.3086, 0.081, 0.7683], ["O", 0.0221, 0.0689, 0.6387], ["O", 0.338, 0.1618, 0.9621], ["Hf", 0.1659, 0.7461, 0.7191], ["O", 0.1271, 0.5563, 0.7947], ["O", 0.4815, 0.1152, 0.9048], ["O", 0.2408, 0.4995, 0.8489], ["Hf", 0.1659, 0.6644, 0.9337], ["O", 0.142, 0.8005, 0.9609], ["Hf", 0.6433, 0.9133, 0.8757], ["O", 0.659, 0.8139, 0.9625], ["O", 0.335, 0.6955, 0.9603], ["Hf", 0.8949, 0.4214, 0.7262], ["O", 0.8293, 0.1861, 0.9596], ["P", 0.794, 0.287, 0.8774], ["O", 0.6371, 0.9501, 0.8278], ["Hf", 0.8613, 0.1294, 0.8284], ["O", 0.6116, 0.8167, 0.6377], ["O", 0.5151, 0.7288, 0.9014], ["O", 0.3887, 0.3731, 0.6829], ["O", 0.238, 0.945, 0.8061], ["Hf", 0.485, 0.8221, 0.6657], ["O", 0.9345, 0.358, 0.8622], ["Hf", 0.2545, 0.3392, 0.8236], ["O", 0.0064, 0.4978, 0.6377], ["O", 0.0214, 0.2064, 0.906], ["O", 0.4442, 0.4584, 0.9607], ["O", 0.6374, 0.9263, 0.6932], ["Hf", 0.8003, 0.0333, 0.7163], ["O", 0.0116, 0.9872, 0.9609], ["Hf", 0.3671, 0.2235, 0.8751], ["O", 0.7658, 0.619, 0.8582], ["O", 0.7526, 0.3694, 0.7596], ["O", 0.3113, 0.6727, 0.6379], ["O", 0.0851, 0.6782, 0.8521], ["O", 0.9778, 0.6102, 0.7479], ["O", 0.3323, 0.8517, 0.9128], ["O", 0.5238, 0.992, 0.962], ["Hf", 0.2903, 0.9779, 0.6613], ["O", 0.0545, 0.5522, 0.6929], ["Hf", 0.0596, 0.9631, 0.7197], ["O", 0.8294, 0.6667, 0.9615], ["Hf", 0.5222, 0.8223, 0.9405], ["O", 0.1914, 0.1912, 0.8567], ["O", 0.1498, 0.8442, 0.6373], ["Hf", 0.0609, 0.5125, 0.8332], ["O", 0.847, 0.0045, 0.8648], ["P", 0.5274, 0.7943, 0.82], ["O", 0.4651, 0.9333, 0.8674], ["O", 0.2238, 0.1288, 0.9079], ["Hf", 0.9996, 0.313, 0.9363], ["Hf", 0.8468, 0.5098, 0.66], ["O", 0.2339, 0.1732, 0.8015], ["O", 0.247, 0.9418, 0.7363], ["Hf", 0.9806, 0.8166, 0.9421], ["Hf", 0.4962, 0.4577, 0.7646], ["O", 0.5221, 0.7208, 0.8487], ["O", 0.2781, 0.6826, 0.7407], ["O", 0.0305, 0.4956, 0.9577], ["O", 0.888, 0.9962, 0.8029], ["O", 0.7775, 0.1997, 0.7252], ["O", 0.4852, 0.196, 0.8417], ["O", 0.4461, 0.4087, 0.8483], ["O", 0.4896, 0.076, 0.7846], ["O", 0.3089, 0.1547, 0.6396], ["O", 0.6469, 0.9912, 0.9141], ["Hf", 0.0584, 0.9657, 0.8076], ["Hf", 0.1685, 0.5196, 0.6624], ["O", 0.1716, 0.3597, 0.6394], ["O", 0.0965, 0.0116, 0.7624], ["O", 0.775, 0.4447, 0.6978], ["O", 0.3389, 0.4581, 0.787], ["P", 0.3427, 0.4618, 0.6986], ["Hf", 0.6444, 0.1615, 0.9386], ["O", 0.3115, 0.8332, 0.6861], ["O", 0.821, 0.6483, 0.6394], ["O", 0.0248, 0.7928, 0.7016]]}, "structure_after_r2scan": {"lattice_angstrom": [[9.567, 5.524, 0.0], [-9.567, 5.524, 0.0], [0.0, 0.0, 46.767]], "sites_fractional": [["Ga", 0.0015, 0.5029, 0.6], ["Ga", 0.1627, 0.8348, 0.5997], ["Ga", 0.0018, 0.0064, 0.6023], ["Ga", 0.1655, 0.334, 0.5998], ["Ga", 0.3333, 0.6735, 0.5992], ["Ga", 0.3277, 0.164, 0.6011], ["Ga", 0.5006, 0.502, 0.5942], ["Ga", 0.6612, 0.8343, 0.6004], ["Ga", 0.4925, 0.9974, 0.6025], ["Ga", 0.669, 0.3344, 0.6008], ["Ga", 0.8338, 0.6702, 0.6013], ["Ga", 0.8303, 0.165, 0.5941], ["N", 0.1645, 0.6679, 0.5857], ["N", 0.3322, 0.002, 0.5861], ["N", 0.1673, 0.1712, 0.5857], ["N", 0.3331, 0.5033, 0.5862], ["N", 0.4973, 0.8373, 0.5854], ["N", 0.4994, 0.3328, 0.5874], ["N", 0.6666, 0.6695, 0.5863], ["N", 0.8316, 0.9988, 0.5864], ["N", 0.6616, 0.1634, 0.5868], ["N", 0.8349, 0.5021, 0.5861], ["N", 0.9963, 0.8383, 0.5867], ["N", 0.9983, 0.3338, 0.5863], ["Ga", 0.1663, 0.6674, 0.5444], ["Ga", 0.3334, 1.0, 0.5449], ["Ga", 0.1667, 0.1665, 0.5447], ["Ga", 0.3323, 0.5007, 0.544], ["Ga", 0.4996, 0.8346, 0.5446], ["Ga", 0.4994, 0.3313, 0.5445], ["Ga", 0.6686, 0.6686, 0.5442], ["Ga", 0.8338, 0.9984, 0.5444], ["Ga", 0.6638, 0.1653, 0.5444], ["Ga", 0.834, 0.5009, 0.5449], ["Ga", 0.9996, 0.8343, 0.5452], ["Ga", 0.0009, 0.3348, 0.5439], ["N", 0.0, 0.5, 0.5307], ["N", 0.1667, 0.8333, 0.5307], ["N", 0.0, 0.0, 0.5307], ["N", 0.1667, 0.3333, 0.5307], ["N", 0.3333, 0.6667, 0.5307], ["N", 0.3333, 0.1667, 0.5307], ["N", 0.5, 0.5, 0.5307], ["N", 0.6667, 0.8333, 0.5307], ["N", 0.5, 0.0, 0.5307], ["N", 0.6667, 0.3333, 0.5307], ["N", 0.8333, 0.6667, 0.5307], ["N", 0.8333, 0.1667, 0.5307], ["Ga", 0.0, 0.5, 0.4889], ["Ga", 0.1667, 0.8333, 0.4889], ["Ga", 0.0, 0.0, 0.4889], ["Ga", 0.1667, 0.3333, 0.4889], ["Ga", 0.3333, 0.6667, 0.4889], ["Ga", 0.3333, 0.1667, 0.4889], ["Ga", 0.5, 0.5, 0.4889], ["Ga", 0.6667, 0.8333, 0.4889], ["Ga", 0.5, 0.0, 0.4889], ["Ga", 0.6667, 0.3333, 0.4889], ["Ga", 0.8333, 0.6667, 0.4889], ["Ga", 0.8333, 0.1667, 0.4889], ["N", 0.1667, 0.6667, 0.4752], ["N", 0.3333, 1.0, 0.4752], ["N", 0.1667, 0.1667, 0.4752], ["N", 0.3333, 0.5, 0.4752], ["N", 0.5, 0.8333, 0.4752], ["N", 0.5, 0.3333, 0.4752], ["N", 0.6667, 0.6667, 0.4752], ["N", 0.8333, 1.0, 0.4752], ["N", 0.6667, 0.1667, 0.4752], ["N", 0.8333, 0.5, 0.4752], ["N", 0.0, 0.8333, 0.4752], ["N", 1.0, 0.3333, 0.4752], ["Ga", 0.1667, 0.6667, 0.4333], ["Ga", 0.3333, 1.0, 0.4333], ["Ga", 0.1667, 0.1667, 0.4333], ["Ga", 0.3333, 0.5, 0.4333], ["Ga", 0.5, 0.8333, 0.4333], ["Ga", 0.5, 0.3333, 0.4333], ["Ga", 0.6667, 0.6667, 0.4333], ["Ga", 0.8333, 1.0, 0.4333], ["Ga", 0.6667, 0.1667, 0.4333], ["Ga", 0.8333, 0.5, 0.4333], ["Ga", 0.0, 0.8333, 0.4333], ["Ga", 1.0, 0.3333, 0.4333], ["N", 0.0, 0.5, 0.4197], ["N", 0.1667, 0.8333, 0.4197], ["N", 0.0, 0.0, 0.4197], ["N", 0.1667, 0.3333, 0.4197], ["N", 0.3333, 0.6667, 0.4197], ["N", 0.3333, 0.1667, 0.4197], ["N", 0.5, 0.5, 0.4197], ["N", 0.6667, 0.8333, 0.4197], ["N", 0.5, 0.0, 0.4197], ["N", 0.6667, 0.3333, 0.4197], ["N", 0.8333, 0.6667, 0.4197], ["N", 0.8333, 0.1667, 0.4197], ["Ga", 0.0, 0.5, 0.3778], ["Ga", 0.1667, 0.8333, 0.3778], ["Ga", 0.0, 0.0, 0.3778], ["Ga", 0.1667, 0.3333, 0.3778], ["Ga", 0.3333, 0.6667, 0.3778], ["Ga", 0.3333, 0.1667, 0.3778], ["Ga", 0.5, 0.5, 0.3778], ["Ga", 0.6667, 0.8333, 0.3778], ["Ga", 0.5, 0.0, 0.3778], ["Ga", 0.6667, 0.3333, 0.3778], ["Ga", 0.8333, 0.6667, 0.3778], ["Ga", 0.8333, 0.1667, 0.3778], ["N", 0.1667, 0.6667, 0.3641], ["N", 0.3333, 1.0, 0.3641], ["N", 0.1667, 0.1667, 0.3641], ["N", 0.3333, 0.5, 0.3641], ["N", 0.5, 0.8333, 0.3641], ["N", 0.5, 0.3333, 0.3641], ["N", 0.6667, 0.6667, 0.3641], ["N", 0.8333, 1.0, 0.3641], ["N", 0.6667, 0.1667, 0.3641], ["N", 0.8333, 0.5, 0.3641], ["N", 0.0, 0.8333, 0.3641], ["N", 1.0, 0.3333, 0.3641], ["H", 0.3333, 1.0, 0.3423], ["H", 0.1667, 0.1667, 0.3423], ["H", 0.3333, 0.5, 0.3423], ["H", 0.5, 0.8333, 0.3423], ["H", 0.6667, 0.6667, 0.3423], ["H", 0.6667, 0.1667, 0.3423], ["H", 0.8333, 0.5, 0.3423], ["H", 0.0, 0.8333, 0.3423], ["H", 1.0, 0.3333, 0.3423], ["Ga", 0.0032, 0.4993, 0.9991], ["Ga", 0.1662, 0.8313, 0.001], ["Ga", 0.0041, 0.0003, 0.9995], ["Ga", 0.1683, 0.3315, 0.0025], ["Ga", 0.3356, 0.668, 0.0003], ["Ga", 0.3363, 0.1641, 0.0006], ["Ga", 0.4948, 0.4924, 0.997], ["Ga", 0.6702, 0.8283, 0.0014], ["Ga", 0.5036, 0.9979, 0.0011], ["Ga", 0.6656, 0.3315, 0.9992], ["Ga", 0.8304, 0.6625, 0.0001], ["Ga", 0.8349, 0.1666, 0.9999], ["N", 0.1675, 0.6646, 0.0137], ["N", 0.3355, 0.9959, 0.0136], ["N", 0.169, 0.1651, 0.0146], ["N", 0.3338, 0.5014, 0.0135], ["N", 0.5028, 0.8316, 0.0143], ["N", 0.502, 0.3324, 0.0138], ["N", 0.6619, 0.6573, 0.0136], ["N", 0.8361, 0.0005, 0.0131], ["N", 0.6689, 0.1659, 0.0139], ["N", 0.8357, 0.4968, 0.0126], ["N", 0.9995, 0.8309, 0.0142], ["N", 0.0004, 0.3328, 0.0137], ["Ga", 0.1667, 0.6661, 0.0554], ["Ga", 0.3337, 0.9996, 0.0555], ["Ga", 0.1668, 0.1659, 0.0558], ["Ga", 0.3345, 0.5008, 0.0552], ["Ga", 0.5002, 0.8331, 0.0557], ["Ga", 0.5006, 0.334, 0.0551], ["Ga", 0.6654, 0.6643, 0.0551], ["Ga", 0.8341, 0.0005, 0.0551], ["Ga", 0.6671, 0.1671, 0.0554], ["Ga", 0.8337, 0.4995, 0.0548], ["Ga", 0.9996, 0.8331, 0.0555], ["Ga", 0.9997, 0.3335, 0.0555], ["N", 0.0, 0.5, 0.0692], ["N", 0.1667, 0.8333, 0.0692], ["N", 0.0, 0.0, 0.0692], ["N", 0.1667, 0.3333, 0.0692], ["N", 0.3333, 0.6667, 0.0692], ["N", 0.3333, 0.1667, 0.0692], ["N", 0.5, 0.5, 0.0692], ["N", 0.6667, 0.8333, 0.0692], ["N", 0.5, 0.0, 0.0692], ["N", 0.6667, 0.3333, 0.0692], ["N", 0.8333, 0.6667, 0.0692], ["N", 0.8333, 0.1667, 0.0692], ["Ga", 0.0, 0.5, 0.1111], ["Ga", 0.1667, 0.8333, 0.1111], ["Ga", 0.0, 0.0, 0.1111], ["Ga", 0.1667, 0.3333, 0.1111], ["Ga", 0.3333, 0.6667, 0.1111], ["Ga", 0.3333, 0.1667, 0.1111], ["Ga", 0.5, 0.5, 0.1111], ["Ga", 0.6667, 0.8333, 0.1111], ["Ga", 0.5, 0.0, 0.1111], ["Ga", 0.6667, 0.3333, 0.1111], ["Ga", 0.8333, 0.6667, 0.1111], ["Ga", 0.8333, 0.1667, 0.1111], ["N", 0.1667, 0.6667, 0.1248], ["N", 0.3333, 1.0, 0.1248], ["N", 0.1667, 0.1667, 0.1248], ["N", 0.3333, 0.5, 0.1248], ["N", 0.5, 0.8333, 0.1248], ["N", 0.5, 0.3333, 0.1248], ["N", 0.6667, 0.6667, 0.1248], ["N", 0.8333, 1.0, 0.1248], ["N", 0.6667, 0.1667, 0.1248], ["N", 0.8333, 0.5, 0.1248], ["N", 0.0, 0.8333, 0.1248], ["N", 1.0, 0.3333, 0.1248], ["Ga", 0.1667, 0.6667, 0.1666], ["Ga", 0.3333, 1.0, 0.1666], ["Ga", 0.1667, 0.1667, 0.1666], ["Ga", 0.3333, 0.5, 0.1666], ["Ga", 0.5, 0.8333, 0.1666], ["Ga", 0.5, 0.3333, 0.1666], ["Ga", 0.6667, 0.6667, 0.1666], ["Ga", 0.8333, 1.0, 0.1666], ["Ga", 0.6667, 0.1667, 0.1666], ["Ga", 0.8333, 0.5, 0.1666], ["Ga", 0.0, 0.8333, 0.1666], ["Ga", 1.0, 0.3333, 0.1666], ["N", 0.0, 0.5, 0.1803], ["N", 0.1667, 0.8333, 0.1803], ["N", 0.0, 0.0, 0.1803], ["N", 0.1667, 0.3333, 0.1803], ["N", 0.3333, 0.6667, 0.1803], ["N", 0.3333, 0.1667, 0.1803], ["N", 0.5, 0.5, 0.1803], ["N", 0.6667, 0.8333, 0.1803], ["N", 0.5, 0.0, 0.1803], ["N", 0.6667, 0.3333, 0.1803], ["N", 0.8333, 0.6667, 0.1803], ["N", 0.8333, 0.1667, 0.1803], ["Ga", 0.0, 0.5, 0.2221], ["Ga", 0.1667, 0.8333, 0.2221], ["Ga", 0.0, 0.0, 0.2221], ["Ga", 0.1667, 0.3333, 0.2221], ["Ga", 0.3333, 0.6667, 0.2221], ["Ga", 0.3333, 0.1667, 0.2221], ["Ga", 0.5, 0.5, 0.2221], ["Ga", 0.6667, 0.8333, 0.2221], ["Ga", 0.5, 0.0, 0.2221], ["Ga", 0.6667, 0.3333, 0.2221], ["Ga", 0.8333, 0.6667, 0.2221], ["Ga", 0.8333, 0.1667, 0.2221], ["N", 0.1667, 0.6667, 0.2358], ["N", 0.3333, 1.0, 0.2358], ["N", 0.1667, 0.1667, 0.2358], ["N", 0.3333, 0.5, 0.2358], ["N", 0.5, 0.8333, 0.2358], ["N", 0.5, 0.3333, 0.2358], ["N", 0.6667, 0.6667, 0.2358], ["N", 0.8333, 1.0, 0.2358], ["N", 0.6667, 0.1667, 0.2358], ["N", 0.8333, 0.5, 0.2358], ["N", 0.0, 0.8333, 0.2358], ["N", 1.0, 0.3333, 0.2358], ["H", 0.3333, 1.0, 0.2576], ["H", 0.1667, 0.1667, 0.2576], ["H", 0.3333, 0.5, 0.2576], ["H", 0.5, 0.8333, 0.2576], ["H", 0.6667, 0.6667, 0.2576], ["H", 0.6667, 0.1667, 0.2576], ["H", 0.8333, 0.5, 0.2576], ["H", 0.0, 0.8333, 0.2576], ["H", 1.0, 0.3333, 0.2576], ["O", 0.8868, 0.9048, 0.7318], ["O", 0.7519, 0.0081, 0.7582], ["O", 0.814, 0.2253, 0.8022], ["O", 0.8425, 0.2892, 0.9089], ["O", 0.4074, 0.6342, 0.6853], ["O", 0.6223, 0.7643, 0.7937], ["O", 0.4678, 0.2916, 0.7523], ["O", 0.6581, 0.3047, 0.9605], ["O", 0.3132, 0.9947, 0.8683], ["P", 0.4071, 0.9725, 0.8894], ["Hf", 0.0616, 0.0636, 0.8854], ["O", 0.2513, 0.1118, 0.6913], ["O", 0.9466, 0.7958, 0.7912], ["O", 0.9493, 0.8691, 0.9017], ["O", 0.0503, 0.9179, 0.8497], ["Hf", 0.3618, 0.5411, 0.8877], ["O", 0.4164, 0.5166, 0.7311], ["Hf", 0.9765, 0.7357, 0.8712], ["Hf", 0.1646, 0.1941, 0.6644], ["O", 0.6974, 0.332, 0.6385], ["O", 0.4648, 0.9816, 0.6418], ["O", 0.0861, 0.3052, 0.8181], ["Hf", 0.8659, 0.5853, 0.7786], ["Hf", 0.26, 0.5459, 0.7635], ["Hf", 0.6742, 0.4437, 0.8378], ["O", 0.1499, 0.3081, 0.9629], ["O", 0.2404, 0.3929, 0.6905], ["O", 0.0334, 0.694, 0.9112], ["O", 0.7317, 0.6484, 0.7573], ["Hf", 0.2941, 0.2776, 0.94], ["O", 0.4346, 0.8164, 0.8118], ["Hf", 0.4519, 0.0134, 0.8246], ["O", 0.3931, 0.387, 0.901], ["O", 0.0197, 0.1122, 0.6979], ["Hf", 0.7224, 0.1801, 0.7663], ["O", 0.7546, 0.3813, 0.8719], ["O", 0.7295, 0.1436, 0.8642], ["O", 0.2022, 0.5181, 0.9128], ["Hf", 0.8133, 0.8581, 0.7718], ["O", 0.0948, 0.4129, 0.7442], ["O", 0.8906, 0.5085, 0.8165], ["O", 0.6508, 0.4727, 0.7969], ["Hf", 0.3456, 0.1058, 0.7689], ["O", 0.0156, 0.0645, 0.6388], ["O", 0.3293, 0.1536, 0.9621], ["Hf", 0.2061, 0.7662, 0.7215], ["O", 0.1714, 0.5814, 0.796], ["O", 0.5032, 0.1173, 0.9037], ["O", 0.2665, 0.5056, 0.8508], ["Hf", 0.1733, 0.6724, 0.9347], ["O", 0.1461, 0.8044, 0.9614], ["Hf", 0.6682, 0.9221, 0.8749], ["O", 0.6611, 0.81, 0.9627], ["O", 0.3445, 0.7035, 0.9603], ["Hf", 0.9426, 0.4422, 0.7265], ["O", 0.8447, 0.1953, 0.9594], ["P", 0.8183, 0.2898, 0.8762], ["O", 0.6715, 0.971, 0.8266], ["Hf", 0.8957, 0.1493, 0.8283], ["O", 0.6305, 0.8343, 0.6376], ["O", 0.5197, 0.7278, 0.9009], ["O", 0.4927, 0.4545, 0.6837], ["O", 0.2746, 0.9639, 0.8061], ["Hf", 0.5063, 0.8423, 0.666], ["O", 0.9575, 0.3428, 0.8602], ["Hf", 0.2868, 0.3574, 0.8234], ["O", 0.0126, 0.499, 0.6402], ["O", 0.0715, 0.2179, 0.91], ["O", 0.4379, 0.4461, 0.96], ["O", 0.661, 0.9486, 0.693], ["Hf", 0.8259, 0.0446, 0.7161], ["O", 0.014, 0.9871, 0.961], ["Hf", 0.3882, 0.2268, 0.874], ["O", 0.7851, 0.6255, 0.857], ["O", 0.7987, 0.3913, 0.7597], ["O", 0.325, 0.678, 0.6382], ["O", 0.1012, 0.6714, 0.8549], ["O", 0.016, 0.638, 0.7468], ["O", 0.3433, 0.8552, 0.9115], ["O", 0.5382, 0.9974, 0.9615], ["Hf", 0.2797, 0.969, 0.6653], ["O", 0.1102, 0.5734, 0.6968], ["Hf", 0.0983, 0.9909, 0.72], ["O", 0.8337, 0.6675, 0.9613], ["Hf", 0.5316, 0.8255, 0.9397], ["O", 0.2121, 0.1945, 0.8552], ["O", 0.1541, 0.8403, 0.6379], ["Hf", 0.0766, 0.516, 0.8316], ["O", 0.8774, 0.0284, 0.8654], ["P", 0.568, 0.8138, 0.8185], ["O", 0.4865, 0.9328, 0.867], ["O", 0.2459, 0.1203, 0.9063], ["Hf", 0.0207, 0.3258, 0.9359], ["Hf", 0.8383, 0.4979, 0.6575], ["O", 0.2717, 0.1927, 0.8014], ["O", 0.2791, 0.9643, 0.7375], ["Hf", 0.9837, 0.8177, 0.9419], ["Hf", 0.5352, 0.4827, 0.7636], ["O", 0.5659, 0.741, 0.8467], ["O", 0.3277, 0.7205, 0.7439], ["O", 0.0407, 0.502, 0.9587], ["O", 0.9263, 0.0155, 0.8038], ["O", 0.8248, 0.2217, 0.7255], ["O", 0.5201, 0.208, 0.8417], ["O", 0.4735, 0.4115, 0.8478], ["O", 0.5268, 0.0985, 0.7841], ["O", 0.3031, 0.1496, 0.6398], ["O", 0.666, 0.992, 0.914], ["Hf", 0.0958, 0.985, 0.8087], ["Hf", 0.1936, 0.5276, 0.6637], ["O", 0.1757, 0.3605, 0.6389], ["O", 0.1291, 0.0341, 0.7628], ["O", 0.8204, 0.4573, 0.6974], ["O", 0.3814, 0.4809, 0.7879], ["P", 0.4009, 0.4979, 0.6976], ["Hf", 0.663, 0.1654, 0.9379], ["O", 0.3454, 0.8544, 0.6881], ["O", 0.8189, 0.6458, 0.6393], ["O", 0.1006, 0.8447, 0.6958]]}, "definitions": "The barrier for holes is the channel's valence edge less the insulator's, and that for electrons is the insulator's conduction edge less the channel's. By our own rule, the glass's valence edge passes over one filled level for every 20 anions, which in oxides usually puts it 0.2 to 0.7 eV under the highest, and with nitrogen can put it further. Its conduction edge passes over up to as many empty levels that are spread over fewer than ten atoms.", "run_times": ["r²SCAN and HSE06 on the channel's crystal (4 atoms): 11 s on 16 vCPUs (Intel Xeon).", "melt, quench and vibrations of the glass with PET-MAD, 6 runs (110 atoms): 2,249 to 2,726 s each on 4 vCPUs (AMD EPYC).", "r²SCAN relaxation of the glass in the DFT code, 6 runs (110 atoms): 255 to 842 s each on 16 vCPUs (AMD EPYC).", "levels of the glass in the DFT code, once with HSE06 and twice with dielectric-dependent PBE0, 6 runs (110 atoms): 584 to 987 s each on 16 vCPUs (AMD EPYC, Intel Xeon).", "melt and quench of the insulator on the channel with PET-MAD, 10 runs (287 atoms): 633 to 1,623 s each on 16 vCPUs (AMD EPYC, Intel Xeon).", "r²SCAN relaxation of the stack in the DFT code, 10 runs (377 atoms): 579 to 1,246 s each on 16 vCPUs (AMD EPYC)."]}